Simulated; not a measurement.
{"material": "amorphous Si₃₃Te₆₇", "family": "selector and phase-change alloys", "design": {"base": "Te", "second": "Si", "second_percent": 33, "third": null, "third_percent": 0, "fourth": null, "fourth_percent": 0}, "nominal_atomic_percent": {"Si": 33.0, "Te": 67.0}, "method": "One cell of this glass, which learned potentials quenched from the melt and DFT then relaxed. One cell's values scatter about the glass's. The melts were cooled under a load, which was chosen to bring six trial glasses near their measured densities. So fast a quench leaves more disorder than a real glass has, and the composition may really crystallise or unmix. VASP then calculated the cells in r²SCAN+rVV10 at one k-point, without spin. A cell counts as relaxed if no force is over 0.15 eV/Å. A learned potential proposes how the ions follow a strain or a field, and directions in which it slides are pinned. That can leave one cell's modulus a fifth too high. The moduli are Voigt's averages, an upper bound. Neighbours are counted within 0.4 Å of the sum of their covalent radii but not across four-membered rings, and their means are over the atoms. The mean bond length averages each kind of bond's median. The formation energy is from the elements' crystals and molecules, whose runs had their own cutoff and k-meshes, with no correction. The electrons' responses are plain r²SCAN's. The spectrum is of independent electrons on a finer mesh, with the empty bands raised by HSE06's shift. Tauc's line is fitted where α is 100,000 to 400,000 per cm. The index is at 1550 nm, from that spectrum alone. The index leaves out the defects' absorption, below the Tauc gap or under 0.25 eV in r²SCAN. A nearly gapless cell's index can be a fifth from the others'.", "check_against_measurements": {"summary": "Against measurements on chalcogenide films and glasses, this method's mean error, and its root-mean-square error in a change, were: density 3% low and 4% (32 cases, and 1 with no value); Young's modulus 14% low and 20% (32 cases); index 7% high and 11% (18 cases); dielectric constant κ 4% high and 24% (8 cases, and 2 with no value); Tauc gap 22% low and 29% (27 cases). Over amorphous materials of all sorts, they were 1% high and 2% for 50 bond lengths, and 1% high and 13% for 53 coordination numbers. Between like materials the Tauc gap did no better than predicting no change. There were too few cases to judge dielectric constant κ. No formation energy or thermal conductivity was compared.", "properties": {"density": {"bar": "met", "least_change_taken_as_resolved": "10%"}, "Young's modulus": {"bar": "missed, with an error in a change of 20%, against a bar of 13% and 44% for predicting no change", "least_change_taken_as_resolved": "22%"}, "refractive index": {"bar": "missed, with an error in a change of 11%, against a bar of 3.5% and 22% for predicting no change", "least_change_taken_as_resolved": "13%"}, "mean bond length": {"bar": "missed, with an error in a change of 2.7% among films, against a bar of 2% and 22% for predicting no change", "least_change_taken_as_resolved": "4%"}, "mean coordination number": {"bar": "missed, with an error in a change of 13% (15% among films), against a bar of 10% and 69% for predicting no change", "least_change_taken_as_resolved": "17%"}}, "failed": {"Tauc gap, between like materials": "an error in a change of 29%, against a bar of 9% and 24% for predicting no change"}}, "atoms_in_the_cell": {"Si": 33, "Te": 67}, "density_g_per_cm3": 4.329, "youngs_modulus_gpa": 15.349, "mean_coordination": 2.66, "mean_bond_length_angstrom": 2.541, "formation_energy_ev_per_atom": 0.023, "static_dielectric_constant": 10.156, "refractive_index": 2.882, "tauc_gap_ev": 1.195, "bulk_modulus_gpa": 12.224, "shear_modulus_gpa": 5.946, "electronic_dielectric_constant": 7.838, "hse06_gap_between_levels_at_gamma_ev": 1.313, "failures": [], "structure_from_the_learned_potential": {"cubic_cell_side_angstrom": 15.328, "positions_angstrom": {"Si": [[6.191, 9.386, 5.926], [5.198, 8.049, 14.522], [8.135, 2.895, 7.467], [7.979, 10.795, 3.08], [0.444, 10.705, 2.855], [9.539, 9.063, 8.336], [6.163, 5.89, 6.656], [12.288, 10.438, 8.699], [3.833, 13.877, 10.944], [0.67, 3.726, 10.432], [1.309, 12.919, 5.906], [0.353, 6.747, 11.164], [14.138, 9.824, 9.956], [6.092, 7.205, 8.636], [14.882, 2.041, 4.643], [1.793, 12.125, 12.624], [0.533, 15.047, 6.567], [4.705, 3.131, 15.228], [8.343, 10.112, 6.566], [11.106, 3.548, 13.972], [14.913, 11.369, 6.512], [12.477, 5.541, 1.241], [4.753, 3.991, 9.322], [13.388, 11.695, 13.805], [12.479, 1.77, 11.729], [14.841, 6.902, 2.964], [8.755, 12.67, 1.894], [0.227, 11.163, 0.553], [9.406, 0.16, 6.655], [11.084, 12.09, 14.208], [7.781, 10.316, 14.591], [2.238, 2.042, 1.939], [7.436, 9.316, 1.362]], "Te": [[11.28, 3.542, 2.311], [0.646, 14.738, 9.059], [0.867, 5.713, 8.91], [5.67, 7.304, 4.633], [15.172, 1.29, 2.256], [9.496, 13.799, 8.509], [13.484, 4.075, 5.232], [5.948, 1.548, 1.45], [13.136, 2.012, 14.16], [0.571, 9.612, 8.138], [10.098, 9.796, 13.78], [1.777, 1.8, 5.832], [3.257, 11.454, 10.7], [11.238, 12.523, 1.405], [9.346, 3.071, 0.375], [7.094, 3.09, 9.764], [1.939, 8.443, 12.089], [0.17, 4.765, 12.67], [8.546, 7.088, 1.565], [5.763, 11.303, 4.3], [6.156, 3.16, 13.196], [1.545, 8.431, 2.772], [13.743, 10.71, 4.335], [8.205, 14.832, 3.017], [11.767, 8.397, 7.29], [7.079, 1.023, 6.139], [10.54, 2.169, 7.693], [1.975, 12.598, 3.48], [8.433, 4.997, 6.138], [2.869, 4.169, 3.15], [2.531, 11.062, 14.797], [3.59, 12.666, 6.963], [8.348, 7.332, 9.726], [3.389, 14.985, 8.605], [3.002, 2.51, 10.54], [3.117, 6.697, 14.104], [4.769, 5.279, 1.227], [7.576, 12.519, 6.954], [14.976, 5.158, 1.178], [6.266, 14.426, 11.151], [12.083, 14.676, 11.114], [14.675, 11.913, 11.53], [13.379, 7.799, 11.177], [11.636, 5.991, 14.236], [10.345, 3.13, 11.621], [10.278, 10.687, 10.136], [4.941, 9.137, 1.451], [7.13, 6.303, 14.617], [9.793, 9.801, 4.522], [10.542, 14.73, 4.494], [14.601, 13.428, 15.198], [7.409, 12.774, 15.078], [12.423, 7.594, 2.725], [2.174, 14.625, 12.671], [10.041, 14.045, 12.966], [6.234, 0.373, 13.626], [4.879, 9.361, 8.077], [0.008, 6.094, 5.292], [2.351, 2.492, 14.785], [13.523, 0.236, 5.809], [12.924, 12.575, 7.551], [13.897, 2.475, 9.707], [4.666, 6.226, 10.46], [3.791, 0.079, 2.363], [13.976, 9.501, 14.836], [4.341, 4.145, 6.835], [5.992, 9.788, 12.871]]}}, "structure_relaxed_by_dft": {"cubic_cell_side_angstrom": 15.376, "positions_angstrom": {"Si": [[6.134, 9.506, 6.119], [5.11, 8.127, 14.735], [8.219, 3.006, 7.522], [7.892, 10.915, 3.232], [0.423, 10.714, 2.859], [9.484, 9.166, 8.494], [6.172, 6.005, 6.815], [12.279, 10.489, 8.745], [3.714, 14.129, 10.918], [0.918, 4.043, 10.178], [1.155, 13.036, 6.016], [0.641, 7.009, 11.122], [14.184, 10.07, 10.022], [6.031, 7.286, 8.819], [14.837, 2.072, 4.627], [1.666, 12.321, 12.722], [0.357, 15.143, 6.766], [4.743, 3.123, 15.348], [8.299, 10.218, 6.72], [11.798, 2.695, 13.806], [14.813, 11.442, 6.454], [12.491, 5.046, 1.25], [4.933, 3.953, 9.449], [13.242, 11.635, 14.013], [13.108, 1.767, 10.912], [14.769, 6.812, 2.896], [8.606, 12.758, 1.974], [0.149, 11.24, 0.593], [9.418, 0.202, 6.671], [10.954, 12.22, 14.276], [7.564, 10.489, 14.75], [2.168, 2.06, 1.945], [7.348, 9.451, 1.473]], "Te": [[11.335, 3.102, 2.374], [0.231, 14.839, 9.285], [1.33, 6.137, 8.84], [5.654, 7.423, 4.805], [15.147, 1.316, 2.223], [9.461, 13.976, 8.608], [13.446, 4.125, 5.216], [5.865, 1.563, 1.654], [14.115, 1.737, 13.236], [0.512, 9.844, 8.175], [9.761, 10.049, 13.653], [1.618, 1.808, 5.937], [3.099, 11.676, 10.76], [11.02, 12.21, 1.481], [10.776, 1.221, 0.2], [7.252, 3.018, 9.868], [2.194, 8.624, 12.228], [0.326, 4.923, 12.477], [8.536, 7.232, 1.601], [5.69, 11.414, 4.475], [6.219, 3.178, 13.332], [1.41, 8.388, 2.601], [13.767, 10.563, 4.302], [8.266, 15.014, 3.001], [11.694, 8.348, 7.52], [7.14, 1.189, 6.131], [10.624, 2.249, 7.586], [1.884, 12.63, 3.62], [8.48, 5.184, 6.302], [2.877, 4.142, 3.202], [2.45, 11.245, 14.895], [3.403, 12.71, 7.14], [8.265, 7.52, 9.937], [3.458, 15.134, 8.531], [3.052, 2.516, 10.449], [3.073, 6.753, 14.238], [4.767, 5.286, 1.318], [7.524, 12.628, 7.11], [15.036, 5.084, 1.102], [6.187, 14.612, 11.25], [12.856, 14.911, 9.798], [14.534, 12.107, 11.746], [13.668, 7.929, 11.185], [11.557, 5.168, 14.277], [10.765, 2.531, 11.495], [10.294, 10.846, 10.201], [4.858, 9.192, 1.631], [7.069, 6.409, 14.761], [9.72, 9.886, 4.657], [10.496, 14.63, 4.566], [14.436, 13.437, 15.343], [6.961, 12.84, 0.061], [12.282, 7.226, 2.584], [2.127, 14.802, 12.787], [10.47, 14.317, 13.139], [6.335, 0.367, 13.731], [4.772, 9.42, 8.259], [15.297, 6.131, 5.266], [2.366, 2.579, 14.854], [13.497, 0.202, 5.709], [12.652, 12.468, 7.274], [14.188, 3.209, 9.11], [4.823, 6.141, 10.704], [3.674, 0.06, 2.354], [14.014, 9.465, 15.016], [4.471, 4.146, 6.974], [5.75, 9.888, 13.066]]}}, "run_times": ["melt and quench on a learned NEP in LAMMPS, and an anneal on PET-MAD-S 1.6, 6 runs (100 atoms): 842 to 1,155 s each on 4 vCPUs (AMD EPYC).", "r²SCAN+rVV10 relaxation in VASP, 6 runs (100 atoms): 373 to 2,117 s each on 16 vCPUs (AMD EPYC, Intel Xeon).", "r²SCAN response to a field in VASP, 4 runs (100 atoms): 985 to 1,985 s each on 16 vCPUs (AMD EPYC, Intel Xeon).", "r²SCAN+rVV10 force constants in VASP, 4 runs (100 atoms): 432 to 917 s each on 16 vCPUs (AMD EPYC, Intel Xeon).", "r²SCAN+rVV10 elastic constants in VASP, 6 runs (100 atoms): 802 to 1,339 s each on 16 vCPUs (AMD EPYC, Intel Xeon).", "HSE06 levels in VASP, 4 runs (100 atoms): 133 to 202 s each on 16 vCPUs (AMD EPYC, Intel Xeon).", "r²SCAN optical spectrum in VASP, 4 runs (100 atoms): 479 to 814 s each on 16 vCPUs (AMD EPYC)."]}